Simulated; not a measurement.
{"formula": "HfZrCSb", "space_group": "P-6m2", "property": "electric field gradients and quadrupole couplings", "method": {"name": "r²SCAN", "program": "dft", "known_error": "In our tests on 74 crystals, 83 quadrupole couplings of various elements lay typically 10% from the measured ones, and within 25% four times in five, though small ones can be far off."}, "notes": ["The gradients are for atoms at rest. Vzz is the tensor's principal value of largest size. A coupling is the size of eQVzz/h, for the isotope's tabulated quadrupole moment Q (Stone, IAEA, INDC(NDS)-0833, 2021). A site's number counts its element's sites in the structure's order.", "Spin–orbit coupling is left out, which can move the gradients at and beside Hf and Sb. In our tests it moved some heavy elements' by next to nothing, and Bi's in Bi₂Se₃ by over half."], "caution": "Some of these results are doubtful; see the notes after them.", "values": {"sites": {"Hf": {"Vzz_1e21_V_per_m2": 6.99, "asymmetry": 0.0, "isotope": "177Hf", "quadrupole_coupling_size_MHz": 570, "highest_NQR_line_MHz": 122}, "Zr": {"Vzz_1e21_V_per_m2": 2.22, "asymmetry": 0.0, "isotope": "91Zr", "quadrupole_coupling_size_MHz": 9.46, "highest_NQR_line_MHz": 2.84}, "C": {"Vzz_1e21_V_per_m2": 0.09, "asymmetry": 0.0}, "Sb1": {"Vzz_1e21_V_per_m2": -21.0, "asymmetry": 0.0, "Vzz_axis": "along c", "isotope": "121Sb", "quadrupole_coupling_size_MHz": 276, "highest_NQR_line_MHz": 82.7}, "Sb2": {"Vzz_1e21_V_per_m2": -16.0, "asymmetry": 0.0, "Vzz_axis": "along c", "isotope": "121Sb", "quadrupole_coupling_size_MHz": 211, "highest_NQR_line_MHz": 63.2}}}, "structure": {"cell": {"a": 3.442, "c": 13.791}, "sites": [["Hf", "2g", 0, 0, 0.3391], ["Zr", "2h", "1/3", "2/3", 0.164], ["C", "2i", "2/3", "1/3", 0.2554], ["Sb", "1a", 0, 0, 0], ["Sb", "1d", "1/3", "2/3", 0.5]], "relaxed_in": "r²SCAN", "starting_structure": "a calculated one from the Open Quantum Materials Database"}, "ground_state": {"method": "r²SCAN", "program": "dft", "energy_above_hull_meV_per_atom": 81, "magnetic_order": "none"}, "notes_on_the_results": {"notes": ["By Löwdin's projections, Sb1's p orbital along the axis of Vzz holds 1.34 electrons, and the two across it 1.13 each on average; Sb2's p orbital along the axis of Vzz holds 1.32 electrons, and the two across it 1.14 each on average. These counts move charge from anions to cations, so they compare only between sites with like neighbours, and to about 0.03 electron. In our tests such counts followed large changes of a gradient, but not always those of about 10%.", "At Hf, Zr and C, a coarser mesh of k-points may change the gradient by up to a quarter, or by 0.04 × 10²¹ V/m² where it is small."]}, "run_times": {"this_property": ["r²SCAN single point with electric field gradients (8 atoms, 3,456 k-points): 15 s on 16 vCPUs (AMD EPYC).", "r²SCAN single point with electric field gradients (8 atoms, 1,805 k-points): 88 s on 4 vCPUs (Intel Xeon).", "r²SCAN single point (8 atoms, 784 k-points): 66 s on 4 vCPUs (Intel Xeon).", "Together these used 14 vCPU-minutes."]}}